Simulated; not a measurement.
{"formula": "AgAuTeSe3", "space_group": "P2_1/m", "property": "point defect", "of": {"defect": "Cl on Se's site", "site": ["Se", "2e", 0.3977, 0.25, 0.35]}, "method": {"name": "r²SCAN+rVV10 supercell at one k-point, searched from several starting structures in PBEsol, corrected for its size, and set against HSE06's band edges", "program": "VASP 6.6.1, with our DFT code for the band edges and the permittivity, and pydefect 0.10.1 for the correction", "known_error": "Twenty donors' levels were 0.15 eV from measured ones on average, but the seven deeper than 0.1 eV were 0.4 off and the worst 1.4; formation energies were 0.5 eV off for Schottky and Frenkel pairs, nearly all in halides, and a like calculation of neutral oxygen vacancies was 0.8 eV off; those tests had no host whose gap r²SCAN closes."}, "notes": ["Cl₂ is taken as no richer than at 1000 K and 1 bar, and all else is at 0 K.", "The remaining notes are on the crystal's structure and ground state.", "r²SCAN+rVV10 puts Cu's and Ag's filled d levels too high, so such a compound's gap is typically 0.6 to 1.1 eV too narrow, and can close."], "caution": "Some of these results are doubtful; see the notes after them.", "values": {"host_band_gap_eV": 0.22, "stable_charges": [1, 0], "further_charges_may_be_stable": true, "transition_levels": [{"charges": "+1/0", "above_valence_band_eV": 0.2, "below_conduction_band_eV": 0.02, "kind": "shallow donor"}], "formation_energy_with_fermi_level_at_valence_band_top_eV": {"+1": 1.06, "0": 1.26}, "formation_energy_with_fermi_level_in_mid_gap_eV": 1.17, "growth_for_these_energies": {"favours_the_defect": "most", "chemical_potentials_from_elements_at_0_K_eV": {"Cl": -1.2, "Se": -0.05}, "in_equilibrium_with": ["the phases into which the crystal would decompose, in its place", "Cl₂ gas at 1000 K and 1 bar", "solid AgSe₂ (structure by analogy)", "solid Ag₂Se from the Materials Project"]}}, "structure": {"cell": {"a": 4.437, "b": 7.856, "c": 8.646, "beta": 96.69}, "sites": [["Ag", "2e", 0.4893, 0.25, 0.6482], ["Au", "2a", 0, 0, 0], ["Te", "2e", 0.3828, 0.25, 0.9502], ["Se", "2e", 0.3977, 0.25, 0.35], ["Se", "4f", 0.0628, 0.0102, 0.2923]], "relaxed_in": "r²SCAN+rVV10", "starting_structure": "a calculated one, made by putting other elements into a structure from the Materials Project or the Crystallography Open Database and relaxing it with the learned potential PET-OMat"}, "ground_state": {"method": "r²SCAN+rVV10", "program": "our DFT code", "energy_above_hull_meV_per_atom": 36, "magnetic_order": "none"}, "notes_on_the_results": {"notes": ["Charges from +3 to −1 were calculated, in a supercell of 48 atoms whose images lie 11.6 Å apart. There, at one mean-value k-point, away from Γ, VASP relaxed 16 defect structures with PBEsol, and then, with r²SCAN+rVV10, the best at each charge that the defect held. A relaxation stops, often at its first step in the second functional, once it is predicted to gain under 4 meV more in the first or 8 meV in the second, and that gain is counted. One that runs out of steps may have up to 50 meV left. The size correction (after Kumagai and Oba) uses a static permittivity of 11 to 28 by axis, from our DFT code's perturbation theory with r²SCAN. That functional gives this crystal next to no gap, so the permittivity is a rough one, from a coarse k-mesh that avoids the points of high symmetry, and with the response to a field in HSE06. Of two sites it is on the one that is lowest at a charge of +1, by 0.02 eV in PBEsol. Its other charges were started only there, and on another site its levels may differ.", "Aligned by the mean electrostatic potential, HSE06's valence-band top lies 0.25 eV below r²SCAN+rVV10's, and its conduction-band bottom 0.07 eV above r²SCAN+rVV10's, whose bands overlap by 0.10 eV with the supercell's settings. Since its bands meet or nearly do, r²SCAN+rVV10's edges needn't be the same states as HSE06's, so whatever rests on them is rough. Spin–orbit coupling is left out, and may narrow that gap by up to a few tenths of an eV. Unless it is said below, a deep level stays put while those edges move, so its depth changes by that edge's shift.", "The level (+1/0) is shallow: no deeper state of its electron was found by a search that began in PBEsol, and a hydrogen-like model with a calculated band mass of 0.39 free-electron masses binds it by roughly 0.02 eV.", "At a charge of +1, it has 1 Ag at 2.45 Å and 2 Se at 2.81 to 2.87 Å, where Se had 2 Se at 2.42 Å and 1 Ag at 2.56 Å, and lies 0.4 Å off the site.", "These energies put the crystal 36 meV per atom above its competing phases of other formulas, so it is taken as level with them, which narrows the chemical potentials' range or fixes them.", "At a charge of −1 the extra electrons spread widely from each of the search's usual starting structures that settled in PBEsol, whose conduction band lies too low. So four distorted starting structures were relaxed again at a k-point where that band lies 0.17 eV higher. The lowest structure that kept those electrons localised wasn't the best at that charge back at the usual k-point. A DX centre isn't ruled out.", "With so narrow a gap in r²SCAN the bands are far from parabolic, so the band mass is rough, and so is a shallow level's depth. Only the nearest neighbours are listed, so longer bonds may be left out."]}, "run_times": {"this_property": ["Our DFT code, r²SCAN single point, 2 runs (12 atoms): 9 s (45 k-points) and 44 s (300 k-points) on 4 vCPUs (Intel Xeon 6975P-C).", "Our DFT code, r²SCAN single point with band energies, 3 runs (12 atoms): from 22 s (160 k-points, bands at 10 k-points) to 40 s (160 k-points, bands at 248 k-points) on 4 vCPUs, summing to 85 s.", "Our DFT code, HSE06 single point with band energies (12 atoms, 54 k-points, bands at 7 k-points): 5.2 min on 16 vCPUs (Intel Xeon Platinum 8488C).", "Our DFT code, HSE06 single point (12 atoms, 54 k-points): 3.8 min on 16 vCPUs (AMD EPYC).", "Our DFT code, r²SCAN DFPT permittivity and Born charges with their ground state, stopped by an error (12 atoms, 45 k-points): 8.2 min on 16 vCPUs (Intel Xeon).", "Our DFT code, HSE06 DFPT permittivity and Born charges with their ground state (12 atoms, 45 k-points): 31 min on 32 vCPUs (AMD EPYC).", "Our DFT code, r²SCAN DFPT Γ-point phonons with their ground state (12 atoms, 45 k-points): 69 min on 4 vCPUs (Intel Xeon 6975P-C).", "pydefect, finite-size charge corrections, 16 runs: 2 to 3 s each on 4 vCPUs (AMD EPYC), summing to 35 s.", "Its runs, timed or not, include those on the perfect crystal, and any on an element, but not those behind its hull of competing phases."]}}